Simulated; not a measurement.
{"formula": "Fe2InI6Cl2", "space_group": "P1", "property": "magnetic ground state among collinear orders", "method": {"name": "r²SCAN+U+rVV10 (U = 2.5 eV on Fe)", "program": "dft", "known_error": "On oxides and halides with a U in our tests, it told rightly whether a magnet has a net moment or is an antiferromagnet in 158 of 184, missed measured ordered moments by 0.3 μB on average, and gave an order to 10 of 11 that really have none. Its competing phases and elements may have used any of our builds. Put on one zero, their energies agreed within 0.13 meV per atom in nine of ten, but about one magnetic run in fifty ended in another state."}, "notes": ["The moments are spins alone, and a site's is that within a sphere whose radius is about 0.4 of its atom's shortest bond.", "A label such as Fe1 counts that element's sites, in the structure's order.", "The values with spin–orbit coupling rest on a further run, with no atom moved and the spins started along c. All the others leave it out.", "In our tests on five chlorides and bromides, the gap in r²SCAN with a U was up to 1.5 eV too narrow.", "With spin–orbit coupling a gap in r²SCAN+U+rVV10 is usually too narrow, so it needn't be nearer the real one than the gap without.", "With a U, an order of the d orbitals can distort a crystal far more than it really does."], "caution": "Some of these results are doubtful; see the notes after them.", "values": {"magnetic_order": "antiferromagnetic", "kind_of_order_is_decided_in_this_method": true, "net_moment_μB_per_formula_unit": 0.0, "site_moments_μB": {"Fe1": [3.38, -3.38], "Fe2": [3.7, -3.7], "I2": [0.09, -0.09], "I5": [0.1, -0.1], "I6": [0.09, -0.09], "Cl2": [0.08, -0.08], "Cl1": [0.19, -0.19]}, "with_spin_orbit": {"sizes_of_spin_moments_μB": {"Fe": {"from": 3.38, "to": 3.69}, "Cl": {"from": 0.08, "to": 0.19}}}, "without_it_on_the_same_k_points": {"sizes_of_spin_moments_μB": {"Fe": {"from": 3.38, "to": 3.7}, "Cl": {"from": 0.08, "to": 0.19}}}, "list_of_orders": [{"order": "the ground state's order (spins opposed in none of the Fe1–Fe2 pairs at 5.85 Å, none at 6.02 Å, all at 6.09 Å, none at 6.63 Å and all at 6.67 Å)", "energy_meV_per_magnetic_atom": -6.1}, {"order": "spins opposed in none of the Fe1–Fe2 pairs at 5.85 Å, all at 6.02 Å, all at 6.09 Å, all at 6.63 Å and none at 6.67 Å", "energy_meV_per_magnetic_atom": -6.0}, {"order": "spins opposed in none of the Fe1–Fe2 pairs at 5.85 Å, all at 6.02 Å, none at 6.09 Å, none at 6.63 Å and none at 6.67 Å", "energy_meV_per_magnetic_atom": -6.0}, {"order": "spins opposed in all of the Fe1–Fe2 pairs at 5.85 Å, none at 6.02 Å, none at 6.09 Å, all at 6.63 Å and none at 6.67 Å", "energy_meV_per_magnetic_atom": -6.0}, {"order": "parallel spins", "energy_meV_per_magnetic_atom": 0}]}, "structure": {"cell": {"a": 7.187, "b": 7.205, "c": 9.49, "alpha": 89.3, "beta": 88.64, "gamma": 60.58}, "sites": [["Fe", "1a", 0, 0, 0], ["Fe", "1a", 0.3251, 0.3285, 0.5485], ["In", "1a", 0.6629, 0.6632, 0.2597], ["I", "1a", 0.018, 0.6444, 0.1114], ["I", "1a", 0.337, 0.6712, 0.4704], ["I", "1a", 0.3479, 0.0012, 0.0957], ["I", "1a", 0.6438, 0.3381, 0.103], ["I", "1a", 0.6668, 0.9853, 0.4662], ["I", "1a", 0.98, 0.3341, 0.4674], ["Cl", "1a", 0.3183, 0.3303, 0.7744], ["Cl", "1a", 0.9879, 0.9813, 0.7715]], "relaxed_in": "r²SCAN+U+rVV10 (U = 2.5 eV on Fe)", "starting_structure": "a calculated one from the Alexandria database"}, "ground_state": {"method": "r²SCAN+U+rVV10", "program": "dft", "energy_above_hull_meV_per_atom": 169}, "notes_on_the_results": {"notes": ["By their coarse meshes of k-points, the list's energies can be several meV off.", "The crystal's relaxation began in space group P-3 with 11 atoms in the primitive cell, and didn't keep that symmetry.", "Spins are parallel out to 6.01 Å, and opposed in all of the Fe1–Fe2 pairs at 6.08 Å and in none at 6.64 Å. The spins form (1 0 −1) layers 1.2 to 4.0 Å apart, two up and two down.", "This is the lowest state found from 17 collinear starts. The list's distances and energies, per Fe, are from rougher runs with fewer k-points, on the structure relaxed from parallel spins. With the two compared states relaxed and with the full k-points, this state lies 6.1 meV per Fe below parallel spins. The list leaves out further states, from −5.8 up.", "The electrons with a U may settle in several states, and this is the lowest that a search found in this cell. The orbitals with a U have less symmetry than the starting structure, and the atoms were free to follow. A run that starts from free atoms' orbitals, with high parallel spins, ends instead in another insulating state. That lies 10 meV per atom above the lowest state that a search of the orbitals finds, with both on a starting guess that a learned potential had relaxed and DFT hadn't.", "The ground state's band edges weren't searched for again with spin–orbit coupling, so its gap with that may be too wide."]}}